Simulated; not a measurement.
{"formula": "CsTl2NpBr8", "space_group": "P2/m", "property": "band gap", "method": {"name": "HSE06, without phonons or spin–orbit coupling", "program": "dft", "known_error": "We have no test on such magnets, and in our tests on four magnetic dioxides of actinides HSE06 missed the measured gap by 0.3 eV on average."}, "notes": ["Whether the gap is direct is judged in the zone of the magnetic cell, which is twice as large as the crystal's primitive cell and folds its bands.", "Spin–orbit coupling, which is left out, may narrow or close this gap.", "In our tests on 202 insulators with thallium, it took 0.15 eV off the gap in the median, and up to 1.0.", "HSE06 with spin–orbit coupling isn't set up here for magnets.", "The remaining notes are on the crystal's structure and ground state.", "A partly filled 5f shell has several states in r²SCAN, and a calculation can end in one that is up to 0.1 eV per atom above the lowest, with another gap and another ranking of the magnetic orders.", "The ground state's moments on neptunium are the spins alone, without the orbital moments that spin–orbit coupling brings. The real moments on neptunium, and their order, may be quite different, or they may vanish.", "r²SCAN+rVV10 can give a metal moments that are too large, or that the real one lacks, and can choose the wrong order."], "caution": "The crystal's structure or ground state is in some doubt; see the notes after the results.", "values": {"band_gap_eV": 0.24, "gap_type": "direct", "least_direct_gap_eV": 0.24, "band_gap_with_spin_orbit_eV": null}, "structure": {"cell": {"a": 6.381, "b": 10.011, "c": 7.598, "beta": 115.32}, "sites": [["Cs", "1a", 0, 0, 0], ["Tl", "2l", 0.5, 0.2344, 0.5], ["Np", "1b", 0, 0.5, 0], ["Br", "2m", 0.6226, 0, 0.3099], ["Br", "2n", 0.4681, 0.5, 0.2355], ["Br", "4o", 0.0401, 0.3022, 0.763]], "relaxed_in": "r²SCAN+rVV10", "starting_structure": "a calculated one from the Alexandria database"}, "ground_state": {"method": "r²SCAN+rVV10", "program": "dft", "energy_above_hull_meV_per_atom": 110, "band_gap_eV": 0.0, "band_gap_with_spin_orbit_eV": 0.0, "magnetic_order": "antiferromagnetic", "kind_of_order_is_decided_in_this_method": false}, "notes_on_the_results": {"notes": ["The remaining notes are on the crystal's structure and ground state.", "The crystal's relaxation moved far from the starting structure.", "The magnetic order is undecided, since the lowest states are too close to rank with confidence.", "r²SCAN puts the filled 5f levels of neptunium too high and the empty ones too low, which can close a gap. Such salts are usually insulators, so the real crystal may well have a gap."]}, "run_times": {"this_property": ["HSE06 single point with band energies, 4 runs (24 atoms, 12 k-points, spin-polarised): from 14 min to 18 min (both of those: bands at 14 k-points) on 32 vCPUs (AMD EPYC), summing to 63 min.", "PBEsol+U single point, 2 runs (24 atoms, 4 k-points, spin-polarised): 11 to 95 s each on 4 vCPUs (AMD EPYC).", "PBEsol+U search for the lowest filling of the orbitals (24 atoms, 4 k-points, spin-polarised, light settings): 3.1 min on 4 vCPUs (AMD EPYC).", "Together these used 34 vCPU-hours."]}}